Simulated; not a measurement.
{"formula": "SrMo2(PO4)3", "space_group": "P-1", "property": "altermagnetism and spin splitting", "method": {"name": "r²SCAN+U (U = 2.7 eV on Mo)", "program": "dft", "known_error": "Its classing of a given order agreed with a second analysis for all 137 antiferromagnets in our tests, so it is as sure as the calculated order and structure."}, "notes": ["These values belong to the calculated collinear order, which may well not be the real one, and another order would have others.", "The remaining notes are on the crystal's structure and ground state.", "The gap in r²SCAN+U may be too narrow, but a U on Mo or W can also open a gap in a crystal that is really a metal.", "r²SCAN+U can choose the wrong magnetic order, or give one to a crystal that really has none.", "With a U, an order of the d orbitals can distort a crystal far more than it really does."], "caution": "The crystal's structure or ground state is in some doubt; see the notes after the results.", "values": {"is_altermagnet": false, "largest_spin_moment_within_a_sphere_μB": 1.77, "best_other_order_less_best_altermagnet_meV_per_magnetic_atom": -26}, "structure": {"cell": {"a": 8.557, "b": 8.592, "c": 9.139, "alpha": 62.18, "beta": 89.88, "gamma": 60.35}, "sites": [["Sr", "1a", 0, 0, 0], ["Sr", "1f", 0.5, 0, 0.5], ["Mo", "2i", 0.1464, 0.707, 0.4434], ["Mo", "2i", 0.3533, 0.2959, 0.0562], ["P", "2i", 0.039, 0.5021, 0.2518], ["P", "2i", 0.2465, 0.7913, 0.7523], ["P", "2i", 0.459, 0.7874, 0.2511], ["O", "2i", 0.005, 0.383, 0.4235], ["O", "2i", 0.1022, 0.0034, 0.7353], ["O", "2i", 0.1036, 0.6325, 0.2716], ["O", "2i", 0.1346, 0.3386, 0.9045], ["O", "2i", 0.186, 0.8081, 0.5839], ["O", "2i", 0.2018, 0.326, 0.2377], ["O", "2i", 0.2454, 0.6207, 0.9123], ["O", "2i", 0.262, 0.8337, 0.2729], ["O", "2i", 0.3893, 0.4149, 0.5839], ["O", "2i", 0.4381, 0.7639, 0.7594], ["O", "2i", 0.4634, 0.7782, 0.0891], ["O", "2i", 0.4685, 0.9677, 0.2367]], "relaxed_in": "r²SCAN+U (U = 2.7 eV on Mo)", "starting_structure": "a calculated one from the Materials Cloud three-dimensional crystals database, as copied in the data set Massive Atomic Diversity"}, "ground_state": {"method": "r²SCAN+U", "program": "dft", "energy_above_hull_meV_per_atom": 0, "magnetic_order": "antiferromagnetic", "kind_of_order_is_decided_in_this_method": false}, "notes_on_the_results": {"notes": ["In the calculated order, spins are opposed in all of the Mo1–Mo2 pairs at 4.73 Å and in all of the Mo2–Mo2 pairs at 5.00 Å. An element's sites are numbered as they come in the structure. The real crystal's pattern can be another.", "It isn't an altermagnet, since a translation takes one spin's atoms to the other's, which makes the two spins' bands the same at every k-point. Of the orders that were searched, the best altermagnet lies 26 meV per Mo higher. That compares the best order of each sort on the structure and k-points of the search's rougher runs, and so leaves out what each gains by relaxing.", "The remaining notes are on the crystal's structure and ground state.", "The crystal's relaxation began in space group R-3c with 36 atoms in the primitive cell, and didn't keep that symmetry.", "The magnetic order is undecided, since the lowest states are too close to rank with confidence.", "Against the structure on which the magnetic orders were first compared, the lowest one's relaxation strains the crystal by up to 1.7% and shifts atoms by up to 0.31 Å."]}}